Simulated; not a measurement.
{"formula": "InSn4S5", "space_group": "I4/m", "property": "relaxed structure and formation energy", "method": {"name": "r²SCAN", "program": "our DFT code", "known_error": "On compounds other than oxides and halides in our tests, it missed measured formation enthalpies by 0.06 eV per atom and volumes by 1.6% on average. Its competing phases and elements may have used any of our builds. Put on one zero, their energies agreed within 0.13 meV per atom in nine of ten, but about one magnetic run in fifty ended in another state."}, "notes": ["A learned potential took the relaxation's first steps, and DFT finished it. No distortion of lower symmetry was looked for, except any that an order of spins or orbitals brings, so the crystal may be unstable against one.", "The values with spin–orbit coupling rest on a further run, with no atom moved. All the others leave it out. In our tests on six compounds, our DFT code and VASP differed by 0.01 eV per atom on average in the coupling's effect on the formation energy.", "The hull is built from a list of measured and predicted phases of these elements, in the same method. Most of those were relaxed by a learned potential and then loosely by DFT, which in a few left the potential's cell as it was.", "The states at the Fermi level are averaged over about 0.1 eV.", "A label such as S1 counts that element's sites, in the structure's order.", "Our list of phases has no other structure of this formula, so none was compared."], "values": {"formation_energy_eV_per_atom": -0.408, "energy_above_hull_meV_per_atom": 128, "cohesive_energy_eV_per_atom": 3.43, "band_gap_eV": 0.0, "states_at_fermi_level_per_eV_per_atom": 0.17, "unenhanced_sommerfeld_coefficient_mJ_per_K2_per_mol_of_atoms": 0.39, "density_g_per_cm3": 5.15, "volume_Å3_per_atom": 24.18, "magnetic_order": "none", "formation_energy_with_spin_orbit_eV_per_atom": -0.398, "band_gap_with_spin_orbit_eV": 0.0, "states_at_fermi_level_with_spin_orbit_per_eV_per_atom": 0.17, "dimensions_of_bonding": 3, "is_polar": false, "nearest_neighbours_Å": {"Sn–S": 2.8, "In–S": 2.83}, "neighbours": {"In": "6 S (4 at 2.83 and 2 at 2.88 Å) [InS₆ octahedron]", "Sn": "6 S at 2.80 to 2.99 Å [SnS₆ octahedron]", "S1": "2 In at 2.88 Å and 4 Sn at 2.89 Å", "S2": "5 Sn at 2.80 to 2.99 Å and 1 In at 2.83 Å"}, "lowest_mixture_of_other_formulas": [{"formula": "SnS", "space_group": "Pnma", "share_of_atoms": 0.767, "formation_energy_eV_per_atom": -0.488, "structure_is_from": "the Materials Project"}, {"formula": "In4SnS4", "space_group": "Pa-3", "share_of_atoms": 0.15, "formation_energy_eV_per_atom": -0.658, "structure_is_from": "the Materials Project"}, {"formula": "In2S3", "space_group": "I4_1/amd", "share_of_atoms": 0.083, "formation_energy_eV_per_atom": -0.767, "structure_is_from": "the Materials Project"}], "energy_above_that_mixture_meV_per_atom": 128}, "structure": {"cell": {"a": 9.155, "c": 5.769}, "sites": [["In", "2a", 0, 0, 0], ["Sn", "8h", 0.2014, 0.3969, 0], ["S", "2b", 0, 0, 0.5], ["S", "8h", 0.1041, 0.7087, 0]], "relaxed_in": "r²SCAN", "before_relaxation": {"source": "a calculated one from the Alexandria database", "space_group": "I4/m", "cell": {"a": 9.206, "c": 5.803}, "sites": [["In", "2a", 0, 0, 0], ["Sn", "8h", 0.2, 0.3996, 0], ["S", "2b", 0, 0, 0.5], ["S", "8h", 0.1012, 0.7026, 0]]}}, "notes_on_the_results": {"notes": ["Through its 6 S, In shares edges with 12 Sn, and corners with 2 In (In–S–In 180°) and 4 Sn. Through its 6 S, Sn shares edges with 3 In and 9 Sn, and corners with 1 In and 5 Sn (Sn–S–Sn 177 to 180°).", "The formation energy is relative to tetragonal In, grey Sn and orthorhombic S₈.", "No lower state came from starting with parallel or opposed spins."]}, "run_times": {"relaxation_and_ground_state": ["The learned potential PET-MAD, first guess at the structure, which DFT may not use (10 atoms): 14 s on 4 vCPUs (AMD EPYC).", "Our DFT code, r²SCAN single point, 6 runs (10 atoms): from 5 s (160 k-points, light settings) to 7 s (160 k-points, spin-polarised, light settings) on 4 vCPUs (AMD EPYC), summing to 37 s.", "Our DFT code, r²SCAN single point, 3 runs (20 atoms, spin-polarised, light settings): from 9 s (80 k-points) to 18 s (96 k-points) on 16 vCPUs (AMD EPYC), summing to 37 s.", "Our DFT code, r²SCAN relaxation (10 atoms, 160 k-points, 8 steps): 9 s on 16 vCPUs (AMD EPYC).", "Our DFT code, r²SCAN single point with band energies (10 atoms, 180 k-points, bands at 125 k-points): 9 s on 16 vCPUs (AMD EPYC).", "Our DFT code, r²SCAN single point with density of states (10 atoms, 5×5×5 k-mesh, 10×10×10 k-mesh for the density of states): 9 s on 16 vCPUs (AMD EPYC).", "Our DFT code, r²SCAN+SOC single point with density of states (10 atoms, 5×5×5 k-mesh, 10×10×10 k-mesh for the density of states): 23 s on 16 vCPUs (AMD EPYC).", "Together these used 27 vCPU-minutes."]}}